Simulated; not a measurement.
{"formula": "VMoO5", "space_group": "P4/n", "property": "a calculation that gave no result", "of": {"calculation": "a search for hops in a learned potential", "settings": {"ion": "O", "by": "interstitial"}}, "method": {"name": "a search for hops in a learned potential, for the crystal as relaxed in r²SCAN+U+rVV10 (U = 1 eV on V and 2.7 eV on Mo)", "program": "UPET 0.3.1, and the DFT code"}, "notes": ["The remaining notes are on the crystal's structure and ground state.", "A real form can lie above another if it is made at high pressure or temperature. DFT can also misrank two forms, as r²SCAN puts rutile above anatase, and hcp Co above bcc.", "r²SCAN+U+rVV10 can choose the wrong magnetic order, or give one to a crystal that really has none.", "A U can give moments to a compound with one d electron that really has none, as it does the metal SrVO₃, and VO₂, whose ions really pair."], "structure": {"origin_choice": 2, "cell": {"a": 6.552, "c": 4.127}, "sites": [["V", "2c", 0.25, 0.25, 0.3434], ["Mo", "2a", 0.25, 0.75, 0], ["O", "2c", 0.25, 0.25, 0.7325], ["O", "8g", 0.0367, 0.6911, 0.7563]], "relaxed_in": "r²SCAN+U+rVV10 (U = 1 eV on V and 2.7 eV on Mo)", "starting_structure": "a measured one from the Crystallography Open Database"}, "ground_state": {"method": "r²SCAN+U+rVV10", "program": "dft", "energy_above_hull_meV_per_atom": 21, "magnetic_order": "antiferromagnetic"}, "notes_on_the_results": {"notes": ["No barrier is given for interstitial O, since the search in the learned potential failed to reach the saddle of a hop that may decide the barrier. So DFT had no sound path to calculate. The search ran in the learned potential PET-OMat, in a supercell of 56 atoms that repeats every 9.3 Å, with the crystal's lattice held. The interstitial and its saddles were then relaxed again in a cell of 280 atoms (16.5 Å), whose energies are given. The potential has no notion of charge. The interstitial can rest in several forms. The lowest turned up only along one of the paths, and is spread out, with 3 O atoms off their sites in place of 2, whose sites span 2.85 Å. Form A, which is 0.08 eV higher, is a pair of O atoms 2.26 Å apart that share one O2 site. Form B, which is 0.21 eV higher, is at (0.20, 0.11, 0.66), with 1 V at 1.84 Å and 1 O at 1.39 Å. Form C, which is 0.02 eV lower, is a pair of O atoms 2.43 Å apart that share one O1 site. Form D, which is 0.38 eV higher, is at (0.20, 0.14, 0.88), with 1 V at 2.14 Å and 1 O at 1.38 Å. Those heights are against the first, which is the lowest in the cell of 56 atoms, but not in a larger one. Energies are counted from the interstitial's lowest form. The interstitial's lowest hops are one from form A to form A, in which 3 atoms move together, by 1.20, 1.14 and 0.96 Å, with its saddle at 0.29 eV; one from form C to form A, in which 3 atoms move together, by 2.24, 1.14 and 1.05 Å, at 0.30 eV (0.73 in the smaller cell); one from form B to form B, in which 2 atoms move together, by 1.03 and 1.03 Å, at 0.31 eV; another from form B to form B, in which 2 atoms move together, by 1.03 and 1.03 Å, at 0.36 eV; one from form C to form A, in which 3 atoms move, but not in step, by 1.98, 1.39 and 1.20 Å, at 0.38 eV. Of 40 candidate hops, 15 were followed to a saddle. As the potential relaxes them, without DFT, the hops that it followed to a saddle cross the crystal in the ab plane at 0.38 eV, which is at best an upper limit. That figure doesn't count as a value. Halfway along, and roughly relaxed by the potential in the smaller cell, 3 hops whose saddles weren't reached lie at 0.35 eV, 0.36 eV and 0.48 eV. The search broke down there, so that is no result. Their bands had their highest images at 15.93 eV, 9.30 eV and 1.81 eV when given up, which is no result either. Every barrier, place, length and energy here, but the perfect crystal's, comes from structures that the learned potential relaxed and DFT didn't. Fixed settings of the search for hops, unless a run says otherwise: BFGS relaxes the defect's forms to 0.015 eV/Å or for 150 steps, whichever comes first. Each hop is first relaxed halfway along, in up to 5 of the roomiest ways past the atoms in between. Only hops that may bear on a barrier, and a few more, get a band, by one of those ways. Another way gets one only if its middle lies below that band's top, so a lower way can be missed. A band starts with 5 to 9 images between its ends, and has springs of 1 eV/Å² and the improved tangent. FIRE moves it to 0.3 eV/Å or for 25 steps, and then, with its top image climbing and looser limits for the others, to 0.04 eV/Å or for 80 steps. A band that passes a resting place is split there. A top image that hasn't settled is then moved on its own, by BFGS. A hop is given up if its ends relax to other places, if over 0.12 eV/Å is left on its top image, or if an atom jumps over 2.2 Å between images. In a larger cell BFGS relaxes each form and saddle to 0.01 eV/Å or for 110 steps, with a saddle kept from moving along its band. Any band still running 120 minutes into the search is stopped, and so is any relaxation at 180 minutes. Within one search, any second potential only recalculates the energies, with no atom moved, and its figures aren't given here.", "The remaining notes are on the crystal's structure and ground state.", "The crystal lies 21 meV per atom above another structure of this formula, one from our own calculations in space group P4/n too but with its atoms arranged differently."]}, "run_times": {"this_calculation": ["The learned potential PET-OMat, relaxations and nudged elastic bands for an interstitial's hops, then single points of the smaller cell in MACE-MPA-0 (57 atoms, at least 15 paths, minima and saddles relaxed again with 281 atoms): 66 min on 16 vCPUs (AMD EPYC)."]}}